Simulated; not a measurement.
{"formula": "Pd6SnSb", "space_group": "P4/mmm", "property": "Bader charges", "method": {"name": "r²SCAN, with Bader's analysis of the density", "program": "our DFT code", "known_error": "In our tests on over 100 crystals, our DFT code's and VASP's mean charges of an element differed by 0.01 e in the median, and by about 0.3 e at most, in perchlorates, where our DFT code's match a calculation with all the electrons."}, "notes": ["A Bader charge is not an oxidation state: in a salt it's usually smaller, and in an alloy it also counts how the atoms share the space.", "Our own script averages the atoms' charges, and gives any maximum of the density on a bond between two like atoms of a non-metal or metalloid to those atoms.", "Electrons between the atoms, as in an electride, count as an atom's unless the density has a maximum there.", "The values leave out spin–orbit coupling."], "structure": {"cell": {"a": 5.677, "c": 4.002}, "sites": [["Pd", "2e", 0, 0.5, 0.5], ["Pd", "4j", 0.2488, 0.2488, 0], ["Sn", "1b", 0, 0, 0.5], ["Sb", "1d", 0.5, 0.5, 0.5]], "relaxed_in": "r²SCAN", "starting_structure": "a calculated one from the Alexandria database"}, "values": {"mean_charges_e": {"Pd": -0.25, "Sn": 0.86, "Sb": 0.63}, "mean_basin_volumes_Å3": {"Pd": 16.0, "Sn": 15.6, "Sb": 17.3}}, "ground_state": {"method": "r²SCAN", "program": "our DFT code", "energy_above_hull_meV_per_atom": 31, "magnetic_order": "none"}, "run_times": {"this_property": ["Our DFT code, r²SCAN single point with Bader charges (8 atoms, 648 k-points): 23 s on 4 vCPUs (AMD EPYC)."]}}